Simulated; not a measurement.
{"formula": "Ca6SnO8", "space_group": "Fm-3m", "property": "point defect", "of": {"defect": "Sb on Sn's site"}, "method": {"name": "HSE06 supercell at one k-point, with the atoms held where r²SCAN left them after a search in PBEsol, and corrected for its size", "program": "VASP 6.6.1, with our DFT code for the band gap and the permittivities, and pydefect 0.10.1 for the correction", "known_error": "Twenty donors' levels were 0.13 eV from measured ones on average, but the eight deeper than 0.1 eV were 0.3 off and the worst 1.2."}, "notes": ["Charges from +1 to −1 were calculated, in a supercell of 60 atoms whose images lie 9.5 Å apart. There, at one mean-value k-point, away from Γ, VASP relaxed eleven defect structures with PBEsol, and then, with r²SCAN, the best at each charge that the defect held. A relaxation stops, often at its first step in the second functional, once it is predicted to gain under 4 meV more in the first or 8 meV in the second, and that gain is counted. One that runs out of steps may have up to 50 meV left. The size correction (after Kumagai and Oba) uses a static permittivity of 11.1.", "VASP then ran HSE06 on three of the defect's structures and on the perfect cell, with the atoms held. Those are the states that were stable in r²SCAN or might become so, and the hybrid hasn't tested any other charge. The valence-band top is the perfect cell's highest level, moved by r²SCAN's step from its k-point to the true top, and the gap of 4.9 eV is HSE06's by our DFT code. These values leave out spin–orbit coupling, which hardly changes the ground state's gap.", "Only the nearest neighbours are listed, so longer bonds may be left out.", "The remaining notes are on the crystal's structure and ground state.", "The gap in r²SCAN is typically 20 to 30% too narrow, by our tests."], "caution": "Some of these results are doubtful; see the notes after them.", "structure": {"cell": {"a": 9.521}, "sites": [["Ca", "24d", 0, 0.25, 0.25], ["Sn", "4a", 0, 0, 0], ["O", "8c", 0.25, 0.25, 0.25], ["O", "24e", 0.2208, 0, 0]], "relaxed_in": "r²SCAN", "starting_structure": "a calculated one, made by putting other elements into a structure from the Materials Project or the Crystallography Open Database and relaxing it with the learned potential PET-OMat"}, "values": {"host_band_gap_eV": 4.9, "stable_charges": null, "transition_levels": [{"charges": "+1/-1", "above_valence_band_eV": null, "below_conduction_band_eV": null}]}, "ground_state": {"method": "r²SCAN", "program": "our DFT code", "energy_above_hull_meV_per_atom": 14, "magnetic_order": "none"}, "notes_on_the_results": {"notes": ["As the Fermi level rises through the gap, the defect's charge seems to go from +1 to −1. (+1/−1) isn't settled: at a charge of 0, the study in r²SCAN, with self-interaction taken out, traps its electron, and the hybrid binds it less than that study does, and by under 0.6 eV if at all, on a structure from that study. Whatever that state's energy, the charges +1 and −1 cross 4.44 eV above the valence-band top and 0.47 eV below the conduction-band bottom, so the donor level is at least that deep. The charge of −1 may not be stable at all, since the state at a charge of 0 may lie lower.", "Counting from the valence-band top, the study from r²SCAN's energies, in the same gap, has (+1/0) at 3.96 eV; (0/−1) unsettled at 4.63 eV. That study's energy at a charge of 0 isn't plain r²SCAN's, whose self-interaction tends to spread a carrier. The trapped electron's energy is taken from its orbital, as calculated in the same structure without that carrier. Not all of that study's levels are settled.", "At a charge of +1, it has 6 O at 2.01 Å, where Sn had 6 O at 2.10 Å. At a charge of −1, it has 6 O at 2.26 to 2.29 Å, where Sn had 6 O at 2.10 Å.", "With self-interaction taken out, the study in r²SCAN traps an electron 0.94 eV from the conduction-band bottom, at a charge of 0. Methods can differ by half an eV or more on such a carrier, even on one structure.", "These further numbers aren't settled. A state at a charge of 0 isn't counted, since a carrier is bound less than in r²SCAN with its self-interaction taken out. If it is counted, then by HSE06's own states, at +1, 0 and −1, the metastable (+1/0) lies 0.20 eV below the conduction-band bottom.", "HSE06 often makes so wide a gap too narrow, by a few tenths of an eV or, in the widest, by over 2 eV, so levels may lie further from one edge or both than is given, and one just inside the true gap may be missed."]}, "run_times": {"this_property": ["Our DFT code, r²SCAN single point (15 atoms, 4×4×4 k-mesh): 5 s on 4 vCPUs (Intel Xeon).", "Our DFT code, HSE06 single point with band energies (15 atoms, 3×3×3 k-mesh, bands at 1 k-point): 18 s on 16 vCPUs (AMD EPYC).", "Our DFT code, r²SCAN single point with band energies (15 atoms, 5×5×5 k-mesh, bands at 4 k-points): 10 s on 4 vCPUs (AMD EPYC).", "Our DFT code, r²SCAN DFPT Γ-point phonons, permittivity and Born charges with their ground state (15 atoms, 4×4×4 k-mesh, further k-points of its own for the field's response): 35 s on 16 vCPUs (Intel Xeon).", "pydefect, finite-size charge corrections, 16 runs: 3 to 4 s each on 4 vCPUs (AMD EPYC), summing to 50 s.", "Its runs, timed or not, include those on the perfect crystal, and the semilocal search for the defect's structures."]}}